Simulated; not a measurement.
{"formula": "Sc6InGa", "space_group": "Pm-3", "property": "magnetic ground state among collinear orders", "method": {"name": "r²SCAN", "program": "dft", "known_error": "On metals with no moment on V to Ni or in an f shell in our tests, it told rightly whether a magnet has a net moment or is an antiferromagnet in 4 of 7, gave moments to 7 of 18 that have no magnetic order, and made weak magnets' moments several times too large. Its competing phases and elements may have used any of our builds. Put on one zero, their energies agreed within 0.13 meV per atom in nine of ten, but about one magnetic run in fifty ended in another state."}, "structure": {"cell": {"a": 5.612}, "sites": [["Sc", "6f", 0.2542, 0, 0.5], ["In", "1a", 0, 0, 0], ["Ga", "1b", 0.5, 0.5, 0.5]], "relaxed_in": "r²SCAN", "starting_structure": "a calculated one from the Alexandria database"}, "values": {"magnetic_order": "none", "kind_of_order_is_decided_in_this_method": true, "net_moment_μB_per_formula_unit": 0.0}, "ground_state": {"method": "r²SCAN", "program": "dft", "energy_above_hull_meV_per_atom": 98}, "notes_on_the_results": {"notes": ["No lower state came from starting with parallel or opposed spins."]}}